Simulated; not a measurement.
{"formula": "Zr2TiNi2Pd2As4", "space_group": "Pm", "property": "orbital make-up of the electronic states", "method": {"name": "r²SCAN, with Löwdin's projections of the states", "program": "our DFT code", "known_error": "In our tests on 61 crystals, our DFT code and VASP agreed within 0.05 eV on a centre and 1 point on a share nine times in ten, but another choice of orbitals often changes a share by 10 to 60% of itself, and typically moves a centre by 0.1 eV, or by 0.3 for an early metal's d and 0.7 for a metal's p."}, "notes": ["Our DFT code projects the states on free atoms' orbitals, made orthogonal by Löwdin's method, and our own script averages over energy, so counts and shares are approximate.", "A shell's centre is the mean energy of the middle 80% of its filled states, over all its element's atoms, and its marks are the means around their 10% and 90% points. Its count includes its share of the bonds, so a formally empty shell has one too.", "Energies are from the Fermi level, and states are counted down to −12 eV, or −17 for Zr 4d, Ti 3d, As 4s and As 4p. A shell may have gaps between its marks, so its centre is a mean and needn't be a level. Weight in a distant band can pull a mark far out, and the centre too.", "Densities of states are of both spins, and are converged to about 5%, except beside narrow peaks and in dips. Those at the Fermi level are averaged over about 0.1 eV, so beside a steep edge they take in its tail.", "The rest of the states lies in shells that aren't named, such as most elements' outer s, or in no orbital, as between the atoms. Most metals' empty p shells aren't projected on, so their neighbours' counts and shares take in part of that weight."], "values": {"filled_shells": {"Zr 4d": {"electrons_per_atom": 3.1, "centre_eV": -3.04, "lower_mark_eV": -7.8, "upper_mark_eV": -0.7}, "Ti 3d": {"electrons_per_atom": 2.9, "centre_eV": -2.31, "lower_mark_eV": -6.2, "upper_mark_eV": -0.6}, "Ni 3d": {"electrons_per_atom": 8.9, "centre_eV": -2.13, "lower_mark_eV": -3.9, "upper_mark_eV": -0.9}, "Pd 4d": {"electrons_per_atom": 9.2, "centre_eV": -3.74, "lower_mark_eV": -5.5, "upper_mark_eV": -1.8}, "As 4s": {"electrons_per_atom": 1.6, "centre_eV": -12.17, "lower_mark_eV": -12.9, "upper_mark_eV": -8.3}, "As 4p": {"electrons_per_atom": 3.8, "centre_eV": -4.28, "lower_mark_eV": -6.3, "upper_mark_eV": -1.3}}, "states_at_the_fermi_level_per_eV_per_atom": 0.17, "mean_states_per_eV_per_atom_in_ranges_from_the_fermi_level": {"−1.5 to 0 eV": 0.64, "−0.3 to 0 eV": 0.14, "0 to 0.3 eV": 0.45, "0 to 1.5 eV": 0.61}, "shares_at_the_fermi_level_percent": {"Zr 4d": 26, "Ti 3d": 24, "Ni 3d": 21, "As 4p": 16, "Pd 4d": 9, "As 4s": 1, "the rest": 4}, "states_at_the_fermi_level_per_eV_per_atom_of_its_element": {"Zr 4d": 0.24, "Ti 3d": 0.43, "Ni 3d": 0.19, "Pd 4d": 0.081, "As 4s": 0.005, "As 4p": 0.072}}, "structure": {"cell": {"a": 6.469, "b": 3.826, "c": 7.472, "beta": 90.72}, "sites": [["Zr", "1a", 0, 0, 0], ["Zr", "1b", 0.4436, 0.5, 0.5035], ["Ti", "1a", 0.5081, 0, 0.8775], ["Ni", "1b", 0.3401, 0.5, 0.1299], ["Ni", "1b", 0.8215, 0.5, 0.7476], ["Pd", "1a", 0.1216, 0, 0.6215], ["Pd", "1a", 0.6089, 0, 0.2527], ["As", "1a", 0.2117, 0, 0.2987], ["As", "1a", 0.7315, 0, 0.5828], ["As", "1b", 0.2284, 0.5, 0.8263], ["As", "1b", 0.7126, 0.5, 0.053]], "relaxed_in": "r²SCAN", "starting_structure": "a calculated one from the Open Quantum Materials Database"}, "ground_state": {"method": "r²SCAN", "program": "our DFT code", "energy_above_hull_meV_per_atom": 35, "magnetic_order": "none"}, "notes_on_the_results": {"notes": ["Within 1.5 eV of the Fermi level the density of states, per eV and atom and averaged over about 0.1 eV, is highest (0.99) at −0.75 eV. Within 1.5 eV of the Fermi level it is lowest (0.13) at −0.10 eV."]}, "run_times": {"this_property": ["Our DFT code, r²SCAN single point with density of states (11 atoms, 270 k-points, 1,530-point k-mesh for the density of states): 4.0 min on 16 vCPUs (Intel Xeon)."]}}